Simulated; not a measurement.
{"formula": "Ca2BiAs", "space_group": "P4/mmm", "property": "Bader charges", "method": {"name": "r²SCAN+rVV10, with Bader's analysis of the density", "program": "our DFT code", "known_error": "In our tests on over 100 crystals, our DFT code's and VASP's mean charges of an element differed by 0.01 e in the median, and by about 0.3 e at most, in perchlorates, where our DFT code's match a calculation with all the electrons."}, "notes": ["A Bader charge is not an oxidation state: in a salt it's usually smaller, and in an alloy it also counts how the atoms share the space.", "Our own script averages the atoms' charges, and gives any maximum of the density on a bond between two like atoms of a non-metal or metalloid to those atoms.", "Electrons between the atoms, as in an electride, count as an atom's unless the density has a maximum there.", "The values leave out spin–orbit coupling."], "values": {"mean_charges_e": {"Ca": 1.38, "Bi": -1.11, "As": -1.65}, "mean_basin_volumes_Å3": {"Ca": 14.7, "Bi": 43.0, "As": 34.1}}, "structure": {"cell": {"a": 3.57, "c": 8.362}, "sites": [["Ca", "2g", 0, 0, 0.2896], ["Bi", "1c", 0.5, 0.5, 0], ["As", "1d", 0.5, 0.5, 0.5]], "relaxed_in": "r²SCAN+rVV10", "starting_structure": "a calculated one from the Alexandria database"}, "ground_state": {"method": "r²SCAN+rVV10", "program": "our DFT code", "energy_above_hull_meV_per_atom": 123, "magnetic_order": "none"}, "run_times": {"this_property": ["Our DFT code, r²SCAN+rVV10 single point with Bader charges (4 atoms, 1,960 k-points): 13 s on 4 vCPUs (AMD EPYC)."]}}